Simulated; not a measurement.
{"formula": "ZrCuGe2", "space_group": "P4/nmm", "property": "optical response and colour of a metal", "method": {"name": "r²SCAN", "program": "dft", "known_error": "In our tests on 21 metals, its reflectance near 633 nm missed the measured one by 4 percentage points in the median, but by 19 to 28 in copper, TiN and AuAl₂, and in an earlier test by 38 in VN."}, "notes": ["The spectrum is that of independent particles, without local fields or spin–orbit coupling. The free electrons' damping isn't calculated, but taken as 0.1 eV. The transitions between bands are smeared by 0.1 eV, and their lifetimes, which would smooth peaks and dips, are left out.", "A reflectance is a flat surface's at normal incidence, and the colour is that of its mirror reflection in daylight. They and ε are means over polarisations. The film is free-standing and has that mean ε, and the sunlight is AM1.5G. The sphere is far smaller than the wavelength, and a value for a range is a mean over photon energy.", "r²SCAN puts the filled d bands of Cu too high, so any transitions from them begin too low, in a true metal by some tenths of an eV.", "The lowest plasmon is taken as the first energy at which ε₁ rises through zero with an ε₂ under 2, or under 5 if that zero is sharp. The strongest peak of energy loss can lie far higher. Over 8 eV ε₁ often grazes zero, so the plasmon can be many eV wide, and another zero could have counted. Its energy hasn't been tested against measurement."], "values": {"unscreened_plasma_energy_of_free_electrons_eV": 4.58, "least_unscreened_plasma_energy_over_polarisations_eV": 3.54, "polarisation_of_plasmon_and_onset": "across c", "lowest_plasmon_eV": 17.78, "interband_onset_eV": null, "reflectance_percent": {"450 nm": 48, "550 nm": 56, "633 nm": 53, "650 nm": 53}, "permittivity_at_633_nm": {"ε1": 4.5, "ε2": 23}, "interband_ε2": {"0.5 eV": 32, "0.75 eV": 24, "1 eV": 26, "1.25 eV": 33, "1.5 eV": 27, "2 eV": 23, "3 eV": 17, "5 eV": 11}, "colour_CIELAB": {"L*": 79, "a*": -3, "b*": 6, "C*": 7}, "sunlight_absorbed_by_an_opaque_piece_percent": 43, "daylight_through_a_10_nm_film_percent": 20, "width_of_hyperbolic_range_eV": 0.0, "absorption_of_a_small_sphere_in_water_um2_per_um3": {"400 to 700 nm": 13, "700 to 1350 nm": 4.8}, "mean_interband_ε2_from_800_to_2500_nm": 28}, "structure": {"origin_choice": 2, "cell": {"a": 3.787, "c": 9.201}, "sites": [["Zr", "2c", 0.25, 0.25, 0.2624], ["Cu", "2a", 0.75, 0.25, 0], ["Ge", "2b", 0.75, 0.25, 0.5], ["Ge", "2c", 0.25, 0.25, 0.8293]], "relaxed_in": "r²SCAN", "starting_structure": "a calculated one from the Materials Project"}, "ground_state": {"method": "r²SCAN", "program": "dft", "energy_above_hull_meV_per_atom": 0, "magnetic_order": "none"}, "notes_on_the_results": {"notes": ["The free electrons' plasma energy is 4.58 eV (5.0 across c and 3.5 along c). The plasmon is given for light polarised across c, where the crystal conducts best. That polarisation's ε₁ first rises through zero at 0.97 eV, but with an ε₂ of 25 that is too damped to count as a plasmon. The lowest zero that is sharp, or has little loss, is the plasmon at 17.78 eV.", "Up to 8 eV, the mean ε₂ of the transitions between bands has a local peak of 35 at 1.2 eV. For light polarised across c, the ε₂ of the transitions between bands is already over 1 at 0.3 eV, the lowest energy that is looked at, so no onset is given. A clear window, in which it stays under 1 just above the plasmon, is looked for only where the plasmon lies under 5 eV.", "At 633 nm, depending on the polarisation, it reflects 51% across c and 56% along c, a contrast of 5 points.", "The absorption of a small sphere of it in water has no strong, clear peak between 0.5 and 5 eV, but rises to 48 μm² per μm³ by 5 eV. The sphere's plasmon needs ε₁ near −3.5 and a small ε₂.", "From 2.17 eV to 2.67 eV, ε₁ is negative for one polarisation and positive for another, and that is the widest of several such stretches. But to count as hyperbolic it has to be larger in size than ε₂ in both, and no such range is 0.05 eV wide. Within that stretch it comes nearest at 2.61 eV, where ε is 1.6 + 18i across c and −1.4 + 15i along c."]}, "run_times": {"this_property": ["r²SCAN single point with independent-particle optics (8 atoms, 432 k-points, 50 empty bands): 7.3 min on 4 vCPUs (AMD EPYC)."]}}